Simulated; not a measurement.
{"material": "amorphous SiO₂/largely crystalline HfO₂ with an oxide layer of 50% Dy and 50% Ga", "family": "dipole layers between amorphous silica and largely crystalline hafnia", "design": {"dopant": "Ga", "codopant": "Dy", "share": 50}, "added_cations_1e14_per_cm2": {"Dy": 3.63, "Ga": 3.63}, "method": "Learned potentials made this structure. NEP89 quenched the two films, and PET-MAD relaxed them, and then, with every mass set to 25 u, melted the middle of the stack at 5000 K, held it at 3200 K for 4.5 ps, cooled it to 1400 K in 9 ps and then to 100 K, and relaxed it. r²SCAN in our DFT code at 500 eV (PAW, Γ point, dipole correction) then relaxed it for up to 12 steps, towards 0.12 eV/Å. Atoms tagged 0 stayed where the potentials put them, and those tagged 2 moved as one body. The undoped stacks' and crystalline oxides' values were calculated beforehand in our DFT code, with the same PAW files. A threshold shift is the vacuum step of a blank, which is the same stack with a layer of HfO₂, less this stack's. The learned potential is poor for open 4f shells, so it melted Y in place of Dy, and only the DFT relaxation tells the two apart. There Dy is trivalent, with its 4f electrons held in the core, so their levels are left out of the gap.", "check_against_measurements": "This method missed its check: for six elements, differences between mean shifts were 0.32 V off, where 0.25 was allowed and predicting no change gives 0.44. That supports a large change's direction, and not its size. The other quantities are unchecked. Measured with Dy alone, in other stacks: about −0.25 V from a 1 nm cap, of which an unknown share reached the interface (Van Elshocht et al., Journal of Vacuum Science and Technology B 27, 209, 2009). No measured shift was compared for Ga.", "limits": "There is no silicon channel, gate metal or fixed charge, and the layer was put at the interface by hand. The potentials have no explicit long-range electrostatics. PET-MAD's energies favour large dipoles more than r²SCAN's do, so it probably exaggerates differences between layers. The slab's free faces can set its gap. The melt's height is fixed by an assumed volume for each oxide, which the added thickness mostly repeats.", "note": "This is one small glass. Its step scatters from glass to glass by 0.6 to 1.2 V, depending on the layer, so only the mean of many is a prediction. A state's shares are as our DFT code divides it among the atoms, and another division would give other shares.", "caution": "Some of these results are doubtful; see the notes after them.", "zero_of_the_shifts": "The blank only adds HfO₂ to HfO₂, which should shift nothing, yet its vacuum step lies 0.26 ± 0.05 V from that of the stack with no layer, for an unknown cause. So the zero of these shifts is unsure by about that much, and those from the blank were mostly more negative than the measured ones. This layer's mean shift is negative from the blank and positive from the stack with no layer, so the calculation doesn't show which way it moves a threshold.", "threshold_shift_of_all_cells_V": {"mean": -0.204, "standard_error": 0.069, "cells": 127, "mean_from_the_stack_with_no_layer": 0.061}, "r2SCAN": {"vacuum_step_hafnia_less_silica_eV": -0.469, "slab_gap_eV": 4.252, "highest_filled_state_shares": {"O": 0.95, "Si": 0.0, "Hf": 0.04, "Dy": 0.0, "Ga": 0.01}, "lowest_empty_state_shares": {"O": 0.59, "Si": 0.04, "Hf": 0.19, "Dy": 0.07, "Ga": 0.11}, "threshold_shift_V": -0.927, "largest_force_left_eV_per_angstrom": 0.114, "dopants": {"Dy": {"effective_coordination_number": 5.09, "oxygen_bond_angstrom": 2.256, "share_of_its_oxygens_on_Si": 0.5, "share_of_its_oxygens_on_Hf": 0.56}, "Ga": {"effective_coordination_number": 4.51, "oxygen_bond_angstrom": 1.903, "share_of_its_oxygens_on_Si": 0.19, "share_of_its_oxygens_on_Hf": 0.81}}, "Si_O_Si_bridges": 44, "oxygens_on_one_Si": 8, "O_O_bonds": 0}, "structure_from_the_learned_potentials": {"cell_angstrom": [10.5, 10.5, 29.0], "elements": "O O Si O Si O O O O O Si Si O O O O O O O Si O O Si O O O O O Si O O O O Si O Si O Si O O Si O O O Si O O O Si O Si Si Si Si Si O O O O O O O O O Si Si Si Si O Si O Si O O O Hf O O O O O O O Hf Hf O O O O O Hf Hf O O O O O O Hf Hf O O Hf O Hf O O Hf Hf O Hf Hf O O Hf O Hf O O Hf O O O O O O Hf O Hf O O Hf O O O Hf O Hf Hf O O Hf Hf O Dy O Dy Ga O Dy O O O Dy O O Ga O O Ga O O Ga O", "tags": "11101100100001111100010011001010101110101001101101000000001100000111111121221212111222211121221111211111122112211222122221212222112211121122211211111111111111111111", "positions_angstrom": [[1.408, 3.366, 11.651], [10.237, 4.729, 9.62], [2.11, 0.5, 9.578], [2.556, 7.418, 8.79], [0.294, 2.159, 11.468], [4.95, 2.337, 12.186], [2.048, 0.667, 7.963], [3.734, 3.728, 6.029], [1.752, 9.464, 9.941], [0.396, 8.59, 7.745], [4.088, 7.032, 8.44], [5.14, 9.681, 6.911], [4.251, 5.845, 7.352], [2.784, 1.077, 12.888], [4.936, 10.269, 12.037], [7.034, 1.211, 13.565], [0.042, 7.387, 9.943], [0.873, 5.837, 11.759], [7.866, 5.01, 7.64], [4.957, 4.532, 6.714], [5.914, 10.472, 8.112], [8.289, 0.008, 9.335], [1.022, 4.642, 8.603], [4.654, 8.32, 7.65], [6.942, 1.516, 10.842], [6.384, 8.894, 10.309], [7.579, 8.41, 7.941], [7.849, 2.363, 8.38], [6.544, 2.106, 12.288], [9.134, 9.117, 5.869], [0.01, 1.725, 13.005], [1.551, 3.405, 7.691], [7.098, 4.265, 10.014], [1.189, 8.236, 9.094], [6.678, 8.568, 13.071], [10.152, 5.996, 10.686], [4.561, 7.698, 12.04], [7.139, 3.821, 8.46], [3.478, 5.261, 11.85], [9.204, 5.132, 5.497], [2.03, 4.804, 11.266], [6.347, 9.361, 5.835], [3.873, 10.435, 6.238], [2.249, 4.881, 9.645], [5.747, 8.906, 11.826], [7.524, 7.031, 5.754], [6.098, 5.674, 11.966], [0.921, 1.261, 10.304], [2.306, 0.413, 6.379], [3.489, 1.001, 10.266], [7.704, 5.474, 6.092], [7.001, 9.549, 8.935], [0.225, 5.644, 5.885], [2.143, 3.384, 6.149], [7.676, 8.526, 6.316], [5.615, 3.677, 7.931], [6.231, 4.824, 5.685], [2.024, 1.841, 5.646], [4.818, 6.469, 9.766], [9.325, 2.321, 10.709], [0.423, 7.21, 5.429], [0.58, 5.734, 7.479], [1.295, 9.807, 5.714], [1.266, 4.502, 5.32], [0.193, 8.676, 6.154], [4.693, 6.229, 11.354], [7.396, 4.827, 11.48], [8.19, 1.563, 9.799], [8.721, 5.777, 11.449], [3.77, 10.098, 16.141], [2.388, 9.6, 15.365], [3.965, 1.044, 11.84], [9.226, 6.95, 21.845], [1.414, 10.304, 17.815], [7.476, 9.703, 23.618], [5.729, 8.414, 23.239], [3.604, 3.895, 17.528], [2.23, 4.431, 21.655], [0.065, 1.994, 15.93], [3.98, 2.021, 23.677], [7.539, 3.013, 19.725], [3.574, 1.235, 16.269], [5.078, 9.756, 15.207], [9.232, 3.172, 23.243], [0.478, 0.587, 22.144], [5.734, 4.422, 21.658], [0.482, 2.021, 23.672], [4.057, 8.337, 19.87], [0.528, 0.381, 20.092], [5.768, 0.654, 18.054], [9.227, 8.415, 23.237], [9.02, 4.38, 19.6], [3.973, 9.705, 23.613], [7.477, 7.263, 23.665], [3.869, 0.449, 19.863], [7.163, 6.688, 15.781], [1.891, 2.432, 18.643], [10.283, 7.853, 16.651], [7.478, 5.832, 22.139], [4.126, 1.956, 18.234], [8.901, 7.988, 18.878], [5.007, 4.836, 15.005], [5.577, 9.725, 19.489], [7.448, 5.553, 20.048], [2.393, 4.273, 19.361], [3.975, 7.265, 23.664], [3.978, 4.46, 23.61], [2.279, 9.397, 19.509], [0.237, 6.887, 18.516], [0.474, 9.706, 23.609], [3.976, 5.834, 22.139], [8.057, 7.993, 17.015], [9.275, 5.434, 17.843], [7.482, 2.018, 23.68], [3.979, 0.587, 22.151], [0.48, 4.461, 23.606], [3.275, 4.975, 15.972], [5.732, 9.673, 21.66], [2.229, 6.953, 21.841], [5.732, 3.169, 23.245], [2.231, 1.701, 21.856], [0.592, 8.31, 19.949], [5.728, 6.947, 21.848], [0.484, 5.332, 19.971], [2.226, 9.677, 21.655], [9.23, 4.426, 21.655], [2.231, 3.172, 23.241], [5.731, 1.698, 21.863], [4.399, 7.231, 18.164], [4.127, 3.144, 19.878], [9.229, 1.701, 21.859], [7.48, 0.584, 22.152], [8.922, 4.148, 15.441], [1.727, 3.933, 15.203], [2.117, 7.734, 18.071], [2.227, 8.417, 23.234], [3.918, 5.695, 19.749], [5.755, 4.398, 19.491], [0.477, 5.836, 22.133], [7.483, 4.459, 23.613], [9.222, 9.676, 21.658], [7.581, 1.53, 18.325], [0.021, 3.964, 16.62], [0.478, 7.265, 23.661], [6.747, 4.546, 16.259], [9.744, 2.904, 18.274], [8.903, 2.23, 14.48], [6.668, 0.254, 15.223], [6.235, 8.277, 18.178], [5.565, 7.422, 14.557], [5.737, 5.681, 17.915], [1.449, 5.221, 17.592], [7.425, 3.528, 12.529], [1.864, 1.703, 14.672], [7.78, 9.468, 15.835], [7.357, 0.199, 20.001], [9.529, 9.54, 19.745], [9.223, 0.285, 18.266], [3.924, 9.404, 17.597], [0.378, 1.278, 18.402], [5.964, 3.086, 17.871], [7.442, 1.713, 16.134], [1.313, 8.858, 16.661], [3.843, 6.93, 16.171]]}, "structure_after_r2SCAN": {"cell_angstrom": [10.5, 10.5, 29.0], "elements": "O O Si O Si O O O O O Si Si O O O O O O O Si O O Si O O O O O Si O O O O Si O Si O Si O O Si O O O Si O O O Si O Si Si Si Si Si O O O O O O O O O Si Si Si Si O Si O Si O O O Hf O O O O O O O Hf Hf O O O O O Hf Hf O O O O O O Hf Hf O O Hf O Hf O O Hf Hf O Hf Hf O O Hf O Hf O O Hf O O O O O O Hf O Hf O O Hf O O O Hf O Hf Hf O O Hf Hf O Dy O Dy Ga O Dy O O O Dy O O Ga O O Ga O O Ga O", "tags": "11101100100001111100010011001010101110101001101101000000001100000111111121221212111222211121221111211111122112211222122221212222112211121122211211111111111111111111", "positions_angstrom": [[1.416, 3.41, 11.624], [10.245, 4.737, 9.626], [2.127, 0.508, 9.563], [2.556, 7.418, 8.79], [0.318, 2.184, 11.417], [4.949, 2.433, 12.094], [2.048, 0.667, 7.963], [3.734, 3.728, 6.029], [1.756, 9.477, 9.936], [0.396, 8.59, 7.745], [4.088, 7.032, 8.44], [5.14, 9.681, 6.911], [4.251, 5.845, 7.352], [2.742, 1.205, 12.714], [4.913, 10.351, 11.928], [7.075, 1.311, 13.422], [0.039, 7.406, 9.931], [0.883, 5.871, 11.743], [7.866, 5.01, 7.64], [4.957, 4.532, 6.714], [5.914, 10.472, 8.112], [8.29, -0.003, 9.347], [1.022, 4.642, 8.603], [4.654, 8.32, 7.65], [6.914, 1.588, 10.755], [6.335, 8.878, 10.242], [7.579, 8.41, 7.941], [7.849, 2.363, 8.38], [6.54, 2.197, 12.192], [9.134, 9.117, 5.869], [0.023, 1.789, 12.95], [1.551, 3.405, 7.691], [7.098, 4.32, 9.987], [1.189, 8.236, 9.094], [6.737, 8.722, 12.936], [10.161, 6.021, 10.676], [4.564, 7.782, 12.027], [7.139, 3.821, 8.46], [3.479, 5.328, 11.84], [9.204, 5.132, 5.497], [2.046, 4.847, 11.252], [6.347, 9.361, 5.835], [3.873, 10.435, 6.238], [2.254, 4.906, 9.629], [5.743, 9.001, 11.754], [7.524, 7.031, 5.754], [6.12, 5.771, 11.917], [0.941, 1.309, 10.244], [2.306, 0.413, 6.379], [3.521, 1.058, 10.158], [7.704, 5.474, 6.092], [7.001, 9.549, 8.935], [0.225, 5.644, 5.885], [2.143, 3.384, 6.149], [7.676, 8.526, 6.316], [5.615, 3.677, 7.931], [6.231, 4.824, 5.685], [2.024, 1.841, 5.646], [4.814, 6.499, 9.77], [9.334, 2.321, 10.679], [0.423, 7.21, 5.429], [0.58, 5.734, 7.479], [1.295, 9.807, 5.714], [1.266, 4.502, 5.32], [0.193, 8.676, 6.154], [4.696, 6.302, 11.363], [7.395, 4.915, 11.433], [8.201, 1.561, 9.779], [8.73, 5.836, 11.423], [3.769, 10.497, 15.83], [2.396, 10.018, 15.047], [3.967, 1.139, 11.739], [9.214, 7.454, 21.468], [1.401, 10.756, 17.428], [7.464, 10.206, 23.241], [5.717, 8.918, 22.862], [3.609, 4.323, 17.135], [2.219, 4.934, 21.278], [0.085, 2.377, 15.763], [3.968, 2.524, 23.3], [7.517, 3.518, 19.39], [3.612, 1.642, 15.918], [5.087, 10.084, 14.961], [9.221, 3.675, 22.866], [0.466, 1.09, 21.767], [5.722, 4.926, 21.281], [0.47, 2.524, 23.295], [4.034, 8.803, 19.546], [0.544, 0.887, 19.702], [5.768, 1.07, 17.677], [9.215, 8.918, 22.86], [8.994, 4.888, 19.241], [3.962, 10.208, 23.236], [7.466, 7.766, 23.288], [3.864, 0.927, 19.493], [7.194, 6.978, 15.499], [1.878, 2.9, 18.238], [10.287, 8.268, 16.324], [7.466, 6.335, 21.762], [4.119, 2.391, 17.886], [8.918, 8.427, 18.592], [4.946, 5.344, 14.672], [5.563, 10.161, 19.123], [7.425, 6.058, 19.662], [2.375, 4.71, 19.012], [3.963, 7.768, 23.288], [3.966, 4.963, 23.233], [2.276, 9.894, 19.154], [0.267, 7.361, 18.193], [0.462, 10.209, 23.232], [3.965, 6.337, 21.762], [8.069, 8.265, 16.756], [9.27, 5.934, 17.461], [7.47, 2.522, 23.302], [3.967, 1.09, 21.774], [0.468, 4.965, 23.229], [3.181, 5.414, 15.644], [5.72, 10.176, 21.283], [2.217, 7.456, 21.464], [5.721, 3.672, 22.868], [2.219, 2.204, 21.479], [0.601, 8.796, 19.613], [5.716, 7.45, 21.471], [0.477, 5.8, 19.6], [2.214, 10.18, 21.278], [9.219, 4.929, 21.278], [2.219, 3.676, 22.864], [5.719, 2.201, 21.486], [4.361, 7.656, 17.867], [4.1, 3.611, 19.512], [9.217, 2.204, 21.482], [7.468, 1.087, 21.775], [8.89, 4.463, 15.118], [1.664, 4.323, 14.868], [2.114, 8.198, 17.748], [2.215, 8.92, 22.857], [3.877, 6.154, 19.378], [5.751, 4.845, 19.137], [0.465, 6.339, 21.756], [7.471, 4.962, 23.236], [9.21, 10.179, 21.281], [7.572, 1.987, 18.04], [-0.012, 4.413, 16.298], [0.467, 7.769, 23.284], [6.684, 4.885, 15.906], [9.716, 3.395, 17.965], [8.893, 2.476, 14.308], [6.67, 0.536, 15.121], [6.212, 8.671, 17.857], [5.52, 7.698, 14.419], [5.702, 6.09, 17.544], [1.456, 5.686, 17.218], [7.425, 3.612, 12.462], [1.859, 2.065, 14.457], [7.836, 9.794, 15.654], [7.319, 0.687, 19.645], [9.561, 10.017, 19.385], [9.209, 0.754, 17.934], [3.906, 9.852, 17.306], [0.358, 1.743, 17.961], [5.941, 3.498, 17.55], [7.417, 2.093, 15.89], [1.306, 9.276, 16.316], [3.76, 7.361, 15.896]]}, "notes_on_the_results": {"known_limit": "Where our DFT code holds a lanthanide's 4f shell in the core, it uses pslibrary's PAW files with an added f projector. That projector was set by agreement with VASP, so a repeat in VASP isn't wholly independent. "}, "run_times": ["melt and quench of 2 cells with the learned potential PET-MAD, 64 runs (164 atoms): 2,379 to 7,115 s each on 4 vCPUs (AMD EPYC, Intel Xeon).", "r²SCAN relaxation in our DFT code, 128 runs (164 atoms): 133 to 1,207 s each on 16 vCPUs (AMD EPYC, Intel Xeon).", "HSE06 single point in our DFT code, 4 runs (164 atoms): 446 to 975 s each on 16 vCPUs (AMD EPYC, Intel Xeon)."]}